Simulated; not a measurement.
{"formula": "AlN", "space_group": "F-43m", "property": "relaxed structure and ground state", "method": {"name": "r²SCAN-L", "program": "VASP 6.6.1", "in_general": "The crystal is relaxed with density functional theory in VASP, a plane-wave PAW code, using r²SCAN-L, a meta-GGA functional that takes the density's Laplacian in place of the orbitals' kinetic energy, with spin. DFT starts from a learned potential's guess (PET-MAD or PET-OMat) where that lies near the starting structure, and from the starting structure too where the guess goes far. A few collinear magnetic orders are tried wherever a moment survives, and the relaxation keeps the starting symmetry unless such an order lowers it. All this is at 0 K, for perfectly ordered crystals, without zero-point energy, spin–orbit coupling, a Hubbard U or long-range dispersion forces. VASP gives the energies, forces and stresses, and our own optimiser moves the atoms and the cell, with the stress corrected for the finite cutoff. With moments it converges badly in VASP at these settings. In our tests on 16 small magnets a tenth of its runs failed, and only four crystals had a result after four or more hours on 16 CPUs. Four elements that it doesn't take here converged in it to energies that seem too low by over 0.1 eV per atom, and a compound could do the same.", "caveats": ["In our tests this functional took one or more elements, which it isn't run on, to energies that seem too low by over 0.1 eV per atom. A compound could do the same."]}, "structure": {"cell": {"a": 4.366}, "sites": [["Al", "4a", 0, 0, 0], ["N", "4c", 0.25, 0.25, 0.25]], "relaxed_in": "r²SCAN-L", "starting_structure": "a calculated one from the Materials Cloud three-dimensional crystals database, as copied in the data set Massive Atomic Diversity", "before_relaxation": {"space_group": "F-43m", "cell": {"a": 4.378}, "sites": [["Al", "4a", 0, 0, 0], ["N", "4c", 0.25, 0.25, 0.25]]}}, "values": {"volume_Å3_per_atom": 10.4, "density_g_per_cm3": 3.27, "formation_energy_eV_per_atom": -1.532, "band_gap_eV": 3.68, "least_direct_gap_eV": 4.56, "magnetic_order": "none"}, "notes_on_the_results": {"notes": ["Relaxed AlN: space group F-43m, 2 atoms in the primitive cell, 10.40 Å³ per atom, 3.27 g/cm³", "Neighbours: Al has 4 N at 1.89 Å [AlN₄ tetrahedron]. N has 4 Al at 1.89 Å. The shortest Al–Al distance is 3.09 Å.", "Formation energy: −1.532 eV per atom, from fcc Al (space group Fm-3m) and N₂ molecules.", "Magnetism: no moments survive from a start with parallel spins.", "Band gap (r²SCAN-L): 3.68 eV, indirect, from Γ to X. The least direct gap is 4.56 eV, at Γ."]}, "run_times": {"this_calculation": ["VASP, r²SCAN-L single point, 2 runs (2 atoms): 15 s (10×10×10 k-mesh) and 19 s (6×6×6 k-mesh, spin-polarised, light settings) on 4 vCPUs.", "The learned potential PET-OMat, finite-difference Hessian to precondition DFT's relaxation (2 atoms): 7 s on 4 vCPUs (AMD EPYC).", "VASP, r²SCAN-L relaxation (2 atoms, 6×6×6 k-mesh, 3 steps): 34 s on 4 vCPUs (AMD EPYC).", "VASP, r²SCAN-L single point with band energies (2 atoms, 432 k-points, bands at 120 k-points): 39 s on 4 vCPUs (Intel Xeon).", "Together these used 7.6 vCPU-minutes."]}}